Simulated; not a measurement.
{"formula": "GdAg2InO4", "space_group": "P-3m1", "property": "Mössbauer parameters", "of": {"nucleus": "155Gd"}, "method": {"name": "r²SCAN", "program": "dft", "known_error": "In our tests its isomer shifts missed 17 measured ones by 0.02 mm/s on average, of a range of 0.7."}, "notes": ["The parameters are for atoms at rest. Velocities are for the γ ray of 86.5 keV. The coupling is eQVzz, for the ground level's tabulated quadrupole moment Q of +1270 mb (Stone, IAEA, INDC(NDS)-0833, 2021).", "The isomer shift is against a source in SmPd₃, from the density at the nucleus by a straight line that is fitted to the measured shifts of 17 sites. Thirteen of those sites are in closely related silicides, and none is in an oxide. In our tests on three metals, Vzz was 0.4 to 1.6 times the measured one.", "Spin–orbit coupling is left out, which can move the gradients at and beside Gd and In. In our tests it moved some heavy elements' by next to nothing, and Bi's in Bi₂Se₃ by over half.", "The gradients are those of the magnetic state, whose order, uneven filling of the orbitals or slight distortion can give a site a gradient or an asymmetry that the structure's symmetry forbids.", "The remaining notes are on the crystal's structure and ground state.", "The gap of an oxide of Zn, Cd, In or tetravalent Sn in r²SCAN is often half the real one.", "r²SCAN can choose the wrong magnetic order, or give one to a crystal that really has none."], "structure": {"cell": {"a": 3.438, "c": 12.526}, "sites": [["Ag", "2d", "1/3", "2/3", 0.2541], ["Gd", "1a", 0, 0, 0], ["In", "1b", 0, 0, 0.5], ["O", "2d", "1/3", "2/3", 0.0896], ["O", "2d", "1/3", "2/3", 0.42]], "relaxed_in": "r²SCAN", "starting_structure": "a calculated one from the Open Quantum Materials Database"}, "values": {"sites": {"Gd": {"isomer_shift_mm_per_s": 0.47, "quadrupole_coupling_mm_per_s": 7.18, "Vzz_1e21_V_per_m2": 16.3, "asymmetry": 0.0, "Vzz_axis": "along c"}}}, "ground_state": {"method": "r²SCAN", "program": "dft", "energy_above_hull_meV_per_atom": 37, "magnetic_order": "antiferromagnetic"}, "notes_on_the_results": {"notes": ["No hyperfine field is given, since in our tests at Eu and Gd its contact part was 3 to 8 times the whole measured field."]}, "run_times": {"this_property": ["r²SCAN single point with electric field gradients (16 atoms, 288 k-points, spin-polarised): 85 s on 16 vCPUs (Intel Xeon)."]}}